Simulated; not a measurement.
{"formula": "MgSn2O5", "space_group": "Cmcm", "property": "refractive index and optical absorption", "method": {"name": "r²SCAN by independent particles, moved to HSE06's gap, without excitons, local fields, phonons or spin–orbit coupling", "program": "dft", "known_error": "In our tests on 54 crystals with direct gaps over 1.2 eV, it missed the refractive index measured below the gap by 3% on average, while Abbe numbers were about a quarter too high, and absorption near the edge was often only half the measured."}, "notes": ["The onsets share the error of HSE06's gap. In our tests on 31 oxides and halides of Zn, Cd, Ga, In, Ge, Sn or Sb, HSE06's gap was nearly always narrower than the measured one, by 0.55 eV on average.", "The remaining notes are on the crystal's structure and ground state.", "The gap in r²SCAN is typically 20 to 30% too narrow, by our tests."], "structure": {"cell": {"a": 3.941, "b": 10.319, "c": 10.214}, "sites": [["Mg", "4c", 0, 0.1877, 0.25], ["Sn", "8f", 0, 0.1356, 0.5666], ["O", "4c", 0, 0.7745, 0.25], ["O", "8f", 0, 0.0516, 0.1151], ["O", "8f", 0, 0.3059, 0.0642]], "relaxed_in": "r²SCAN", "starting_structure": "a calculated one from the Materials Project"}, "values": {"refractive_index_at_long_wavelengths": 1.82, "electronic_permittivity": 3.32, "refractive_index_at_589_nm": 1.85, "refractive_index_at_589_nm_by_polarisation": {"along a": 1.83, "along b": 1.87, "along c": 1.86}, "birefringence_at_long_wavelengths": 0.038, "birefringence_at_589_nm": 0.039, "abbe_number": 34, "onset_of_direct_absorption_at_1_per_μm_eV": 4.32, "onset_above_band_gap_eV": 0.72, "onset_of_direct_absorption_at_10_per_μm_eV": 4.87, "direct_absorption_at_589_nm_per_μm": 0, "efficiency_of_an_ideal_solar_cell_0.5_μm_thick_by_direct_absorption_percent": 0.1}, "ground_state": {"method": "r²SCAN", "program": "dft", "energy_above_hull_meV_per_atom": 57, "magnetic_order": "none"}, "notes_on_the_results": {"notes": ["Every transition is moved up by 0.99 eV, which makes the least direct gap 3.76 eV, as in HSE06. The band gap in HSE06 is 3.60 eV, and without phonons nothing is absorbed between the two.", "The transition across r²SCAN's least direct gap, at Γ, is weak: its Kane energy 2|p|²/m is 0.27 eV, as a mean over polarisations (0.00 along a, 0.00 along b and 0.81 along c). The first transition at that point whose mean Kane energy is 1 eV or more lies 0.55 eV higher.", "Direct absorption that is under 1 per μm, but can still matter in a thick piece, begins at the least direct gap of 3.76 eV.", "Some polarisation reaches 1 per μm at 4.11 eV, and at 4.43 eV all of them do, a spread of 0.32 eV. By axis, it is first reached at 4.32 eV along a, 4.43 eV along b and 4.11 eV along c."]}, "run_times": {"this_property": ["HSE06 single point with band energies (16 atoms, 81 k-points, bands at 7 k-points): 27 s on 16 vCPUs (AMD EPYC).", "r²SCAN single point with independent-particle optics, 2 runs (16 atoms, 80 k-points): 12 s (1 k-point for the optics, 25 empty bands) and 3.1 min (47 empty bands) on 4 vCPUs (AMD EPYC).", "Together these used 20 vCPU-minutes."]}}